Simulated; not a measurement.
{"formula": "Ag2SiS3", "space_group": "C2/c", "property": "band gap under pressure", "method": {"name": "r²SCAN, from cells of slightly less and more volume with the shape and atoms relaxed, at 0 K", "program": "dft", "known_error": "In our tests of r²SCAN on nine mostly stiff crystals without moments, the gap's dE/d ln V was on average 1.0 eV from the measured one and its dE/dP 7 meV per GPa, though a soft crystal's error per GPa can be many times that."}, "notes": ["The remaining notes are on the crystal's structure and ground state.", "r²SCAN puts Cu's and Ag's filled d levels too high, so such a compound's gap is typically 0.6 to 1.1 eV too narrow, and can close."], "caution": "Some of these results are doubtful; see the notes after them.", "values": {"gap_slope_with_pressure_meV_per_GPa": null, "gap_slope_with_log_volume_eV": null, "least_direct_gap_slope_with_log_volume_eV": null, "hydrostatic_bulk_modulus_GPa": 37.6}, "structure": {"cell": {"a": 11.406, "b": 7.126, "c": 6.339, "beta": 95.14}, "sites": [["Ag", "8f", 0.1649, 0.0137, 0.0044], ["Si", "4e", 0, 0.4207, 0.25], ["S", "4e", 0, 0.118, 0.25], ["S", "8f", 0.1236, 0.431, 0.9654]], "relaxed_in": "r²SCAN", "starting_structure": "a calculated one from the Alexandria database"}, "ground_state": {"method": "r²SCAN", "program": "dft", "energy_above_hull_meV_per_atom": 108, "band_gap_eV": 1.41, "magnetic_order": "none"}, "notes_on_the_results": {"notes": ["With 2% less and more volume (steps of 0.02 in ln V), and the shape and atoms relaxed, the pressure changes by +0.71 and −0.79 GPa, which is a bulk modulus of 37.6 GPa. Each 1% of volume changes a by 0.04%, b by 0.89% and c by 0.11%, and the angles too.", "The r²SCAN gap changes by +11 meV when squeezed and by −55 meV when stretched. Those make no single slope. The squeezed side alone gives a dE/d ln V of −0.56 eV and the stretched side −2.74, and neither counts as a result.", "The least direct gap changes by −28 meV when squeezed and by +7 meV when stretched. Those make no single slope. The squeezed side alone gives a dE/d ln V of 1.42 eV and the stretched side 0.33, and neither counts as a result.", "Its elastic constants didn't settle whether the structure is mechanically stable, and these results are for it with its symmetry kept.", "The remaining notes are on the crystal's structure and ground state.", "Another structure of this formula, one from the Materials Project in space group P2_1/c, lies 105 meV per atom below the crystal."]}, "run_times": {"this_property": ["r²SCAN relaxation in a fixed cell, 9 runs (12 atoms, 160 k-points): from 10 s (3 steps) to 22 s (7 steps) on 16 vCPUs (AMD EPYC), summing to 2.2 min.", "r²SCAN single point with band energies, 3 runs (12 atoms, 48 k-points, bands at 50 k-points): 15 to 16 s each on 4 vCPUs (AMD EPYC), summing to 47 s.", "Together these used 39 vCPU-minutes."]}}